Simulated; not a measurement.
{"formula": "RbCdGeAs2", "space_group": "P-1", "property": "spin–orbit splittings at the band edges", "method": {"name": "r²SCAN with spin–orbit coupling", "program": "dft", "known_error": "In our tests on 11 semiconductors with no atom heavier than tellurium, r²SCAN's split-off energies were typically 5% under the measured ones (in Carrier and Wei, arXiv:cond-mat/0403409), while its gaps are usually too narrow, and its spin splittings have had only one test against measurement (Sakano et al., arXiv:1205.3005)."}, "notes": ["The bands, and so the gap, were made self-consistent with spin–orbit coupling, with no atom moved.", "The crystal has an inversion, which with time reversal keeps every level twofold, so no band's spins are split.", "Coordinates of k are in the reciprocal axes of the conventional cell."], "caution": "The crystal's structure or ground state is in some doubt; see the notes after the results.", "values": {"r²SCAN_gap_without_the_coupling_eV": 1.07, "r²SCAN_gap_with_the_coupling_eV": 1.06, "valence_top_at": "zone-boundary point k = (0, 0.5, 0)", "conduction_bottom_at": "Γ", "valence_spin_splitting_meV": 0, "valence_spin_splitting_coefficient_α_eV_Å": 0, "conduction_spin_splitting_meV": 0, "conduction_spin_splitting_coefficient_α_eV_Å": 0}, "structure": {"cell": {"a": 8.245, "b": 8.446, "c": 8.75, "alpha": 71.27, "beta": 75.53, "gamma": 73.67}, "sites": [["Rb", "2i", 0.0472, 0.2281, 0.1783], ["Rb", "2i", 0.0604, 0.1947, 0.6876], ["Cd", "2i", 0.4726, 0.8259, 0.6686], ["Cd", "2i", 0.4947, 0.8984, 0.1863], ["Ge", "2i", 0.3455, 0.5513, 0.5254], ["Ge", "2i", 0.4562, 0.5858, 0.0989], ["As", "2i", 0.2608, 0.445, 0.3308], ["As", "2i", 0.2677, 0.8674, 0.4637], ["As", "2i", 0.2795, 0.4088, 0.8172], ["As", "2i", 0.3008, 0.8715, 0.966]], "relaxed_in": "r²SCAN+rVV10", "starting_structure": "a measured one from the Crystallography Open Database"}, "ground_state": {"method": "r²SCAN+rVV10", "program": "dft", "energy_above_hull_meV_per_atom": 0, "magnetic_order": "none"}, "notes_on_the_results": {"notes": ["Without the coupling, neither edge is a threefold level that lies clear of the other bands, so no split-off energy is given.", "The remaining notes are on the crystal's structure and ground state.", "At its size, the gap in r²SCAN+rVV10 is typically 20 to 40% too narrow, by our tests, and can be under half the real one."]}, "run_times": {"this_property": ["r²SCAN single point, 2 runs (20 atoms): 10 s (3×3×3 k-mesh) and 20 s (80 k-points) on 16 vCPUs (AMD EPYC).", "r²SCAN single point with band energies, 2 runs (20 atoms, 3×3×3 k-mesh): 18 s (bands at 22 k-points) and 22 s (bands at 52 k-points) on 16 vCPUs (AMD EPYC).", "r²SCAN+SOC single point with band energies (20 atoms, 3×3×3 k-mesh, with a search for the band edges over many further k-points): 40 s on 16 vCPUs (AMD EPYC).", "Together these used 29 vCPU-minutes."]}}